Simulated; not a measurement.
{"formula": "Ca2GeS4", "space_group": "Pnma", "property": "surface energy and band edges", "of": {"face": "(1 0 0)", "termination": "Ca, with 2 S at 0.79 Å beneath it as cut"}, "method": {"name": "r²SCAN+rVV10 on a slab, with HSE06 for the band edges that are marked so", "program": "dft", "known_error": "In our tests on ten faces, ionisation energies were on average 0.4 eV off in HSE06 and 0.8 in r²SCAN, and up to 1.1 and 1.7 too low (MgO), and seven faces' affinities 0.3 and 0.4 eV off on average, and up to 0.9 and 1.2; the surface energy is untested."}, "notes": ["The band edges are the crystal's own, and leave out the face's states in the gap.", "The cut breaks 11.6 Ca–S (2.85 Å) bonds per nm², for the two new faces together.", "The slab is bare and stoichiometric. A learned potential (PET-OMat) chose its cut and starting positions, from which r²SCAN+rVV10 relaxed it, with its middle held. A reconstruction may have been missed.", "The remaining notes are on the crystal's structure and ground state.", "The gap in r²SCAN+rVV10 is typically 20 to 30% too narrow, by our tests."], "caution": "Some of these results are doubtful; see the notes after them.", "structure": {"cell": {"a": 13.603, "b": 8.171, "c": 6.305}, "sites": [["Ca", "4a", 0, 0, 0], ["Ca", "4c", 0.2268, 0.25, 0.4825], ["Ge", "4c", 0.4069, 0.25, 0.9074], ["S", "4c", 0.0582, 0.25, 0.7296], ["S", "4c", 0.4076, 0.25, 0.2554], ["S", "8d", 0.169, 0.5368, 0.2601]], "relaxed_in": "r²SCAN+rVV10", "starting_structure": "a calculated one from the Materials Project", "slab": {"atoms": 56, "thickness_A": 27.2, "surface_cell": {"a": 6.3, "b": 8.17, "gamma": 90.0}}}, "values": {"surface_energy_J_per_m2": 0.69, "ionisation_energy_eV": 6.88, "electron_affinity_eV": 3.92, "ionisation_energy_hse06_eV": 7.28, "electron_affinity_hse06_eV": 3.57, "gap_at_face_eV": 2.15, "filled_surface_states_above_valence_top_eV": 0.8, "tensile_surface_stress_averaged_over_directions_N_per_m": -1.4, "outer_atoms_move_out_from_slab_middle_A": {"Ca": -1.28}}, "ground_state": {"method": "r²SCAN+rVV10", "program": "dft", "energy_above_hull_meV_per_atom": 0, "magnetic_order": "none"}, "notes_on_the_results": {"notes": ["Relaxing moves Ca atoms by up to 1.5 Å, so the values are of a face that has rearranged, and may no longer end as it was cut.", "The remaining notes are on the crystal's structure and ground state.", "Learned potentials relaxed some other structures of this formula and put them higher, and DFT didn't calculate them, so one may still be lower."]}, "run_times": {"this_property": ["The learned potential PET-OMat, first guess at the structure, which DFT may not use (28 atoms): 7 s on 4 vCPUs (Intel Xeon).", "The learned potential PET-OMat, screening and relaxations of candidate slabs, 4 runs (at most 128 atoms): from 80 s (1 face) to 11 min (13 faces) on 16 vCPUs (AMD EPYC), summing to 20 min.", "r²SCAN+rVV10 relaxation in a fixed cell, 10 runs (cell with vacuum): from 38 s (56 atoms, 6 k-points, 9 steps) to 7.0 min (168 atoms, 4 k-points, 6 steps) on 16 vCPUs, summing to 22 min.", "r²SCAN+rVV10 single point, 17 runs: from 8 s (56 atoms, 2 k-points, cell with vacuum) to 4.3 min (168 atoms, 4 k-points, cell with vacuum) on 16 vCPUs, summing to 21 min.", "r²SCAN+rVV10 single point, 3 runs (28 atoms): from 35 s (4 k-points, cell with vacuum) to 45 s (24 k-points) on 4 vCPUs (Intel Xeon), summing to 2.0 min.", "r²SCAN+rVV10 single point with band energies, 5 runs (cell with vacuum): from 86 s (84 atoms, 8 k-points, bands at 14 k-points) to 5.2 min (168 atoms, 4 k-points, bands at 12 k-points) on 16 vCPUs, summing to 16 min.", "r²SCAN+rVV10 single point with band energies (28 atoms, 18 k-points, bands at 1 k-point): 51 s on 4 vCPUs (Intel Xeon).", "HSE06 single point with band energies (28 atoms, 18 k-points, bands at 2 k-points): 36 s on 32 vCPUs (AMD EPYC).", "HSE06 single point, 4 runs (cell with vacuum): from 16 s (28 atoms, 4 k-points) to 3.6 min (112 atoms, 1 k-point) on 16 vCPUs, summing to 7.2 min.", "Together these used 23 vCPU-hours.", "These runs were for 5 cuts of its faces together."]}}